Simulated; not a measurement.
{"formula": "RaSc2F8", "space_group": "C2", "property": "refractive index and optical absorption", "method": {"name": "r²SCAN by independent particles, moved to HSE06's gap, without excitons, local fields, phonons or spin–orbit coupling", "program": "dft", "known_error": "In our tests on 54 crystals with direct gaps over 1.2 eV, it missed the refractive index measured below the gap by 3% on average, while Abbe numbers were about a quarter too high, and absorption near the edge was often only half the measured."}, "notes": ["The onsets rest on HSE06's gap, which is too narrow in such halides, and leave out excitons, which lower a real edge and so take back part of that error. In our tests on five, that gap lay from 1.5 eV under the measured edge of absorption to 0.3 above it.", "Coordinates of k are in the reciprocal axes of the conventional cell.", "The remaining notes are on the crystal's structure and ground state.", "Nearly all the compounds of Ra from which the hull is built are copies of like elements' compounds, so a missing competing phase is likelier than usual.", "The gap of a halide in r²SCAN is typically 25 to 35% too narrow, by our tests."], "structure": {"cell": {"a": 14.378, "b": 4.867, "c": 4.936, "beta": 99.56}, "sites": [["Ra", "2a", 0, 0, 0], ["Sc", "4c", 0.1932, 0.6405, 0.7146], ["F", "4c", 0.0884, 0.4714, 0.8671], ["F", "4c", 0.0985, 0.8884, 0.5155], ["F", "4c", 0.2014, 0.3708, 0.4127], ["F", "4c", 0.2037, 0.9181, 0.0371]], "relaxed_in": "r²SCAN", "starting_structure": "a guess, made by putting other elements into another crystal's structure, with its cell estimated from like compounds, by learned potentials and a fit to DFT's volumes"}, "values": {"refractive_index_at_long_wavelengths": 1.5, "electronic_permittivity": 2.26, "refractive_index_at_589_nm": 1.51, "refractive_index_at_589_nm_by_polarisation": {"at 22° from c": 1.5, "along b": 1.51, "at 13° from a": 1.52}, "birefringence_at_long_wavelengths": 0.022, "birefringence_at_589_nm": 0.023, "abbe_number": 87, "onset_of_direct_absorption_at_1_per_μm_eV": 9.0, "onset_above_band_gap_eV": 0.1, "onset_of_direct_absorption_at_10_per_μm_eV": 9.28, "direct_absorption_at_589_nm_per_μm": 0, "efficiency_of_an_ideal_solar_cell_0.5_μm_thick_by_direct_absorption_percent": 0.0}, "ground_state": {"method": "r²SCAN", "program": "dft", "energy_above_hull_meV_per_atom": 0, "magnetic_order": "none"}, "notes_on_the_results": {"notes": ["Every transition is moved up by 1.79 eV, which makes the least direct gap 8.91 eV, as in HSE06. That is also its band gap, to within 0.02 eV.", "The transition across r²SCAN's least direct gap, at a point near k = (0.21, 0, 0.33), is weak: its Kane energy 2|p|²/m is 0.01 eV, as a mean over polarisations. The first transition at that point whose mean Kane energy is 1 eV or more lies 2.56 eV higher.", "The polarisations' onsets lie close together: their spread, from where one reaches 1 per μm to where all do, is 0.04 eV.", "Up to 16 eV, the mean ε₂, smoothed by 0.1 eV, has peaks of 2.3 at 9.9 eV, 3.0 at 12.1 eV and 2.7 at 13.2 eV."]}, "run_times": {"this_property": ["HSE06 single point with band energies (11 atoms, 36 k-points, bands at 7 k-points): 23 s on 16 vCPUs (Intel Xeon).", "r²SCAN single point with independent-particle optics, 2 runs (11 atoms, 120 k-points): 55 s (1 k-point for the optics, 42 empty bands) and 8.2 min (56 empty bands, k·p interpolation between the k-points) on 4 vCPUs (Intel Xeon).", "Together these used 42 vCPU-minutes."]}}